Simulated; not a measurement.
{"formula": "PuPt2Si2", "space_group": "P4/nmm", "property": "plasma frequency and Fermi velocity", "method": {"name": "r²SCAN", "program": "The DFT code and BoltzTraP2 26.3.1", "known_error": "In our tests on 28 metals, its plasma frequencies missed the measured ones by 13% in the median and were mostly too high, most of all in the magnets Fe and FeSn, at 1.7 and 2.6 times the measured."}, "notes": ["BoltzTraP2 interpolated the bands from 3312 irreducible k-points. The sums over the Fermi surface are at 300 K, without spin–orbit coupling, averaged over magnetic domains. The plasma frequency is Drude's, unscreened. All electrons are taken to have one mean free path λ, which isn't calculated. Correlations that make electrons heavier are left out.", "In reality an actinide's 5f bands are much changed by spin–orbit coupling and by correlation, which are left out, so these figures are only a rough guide wherever those bands reach the Fermi level.", "These are the figures of the magnetic order that is given, and can change much with that order.", "The remaining notes are on the crystal's structure and ground state.", "A partly filled 5f shell has several states in r²SCAN, and a calculation can end in one that is up to 0.1 eV per atom above the lowest, with another gap and another ranking of the magnetic orders. In our tests, r²SCAN's volumes for metals with moments on plutonium ran from 6% too small to 10% too large.", "The ground state's moments on plutonium are the spins alone, without the orbital moments that spin–orbit coupling brings. The real moments on plutonium, and their order, may be quite different, and in many such metals they vanish.", "DFT can miss strong correlation in the 5f bands of plutonium, so the real states at the Fermi level may be quite different.", "r²SCAN can give a metal moments that are too large, or that the real one lacks, and can choose the wrong order."], "caution": "The crystal's structure or ground state is in some doubt; see the notes after the results.", "values": {"plasma_frequency_eV": 2.65, "rms_fermi_velocity_1e5_m_per_s": 2.41, "resistivity_times_mean_free_path_1e-16_ohm_m2": 19.9, "lowest_plasma_frequency_eV": 1.53, "highest_plasma_frequency_eV": 3.06, "resistivity_times_mean_free_path_along_best_axis_1e-16_ohm_m2": 15.7, "resistivity_times_mean_free_path_along_worst_axis_1e-16_ohm_m2": 42.9}, "structure": {"origin_choice": 2, "cell": {"a": 4.227, "c": 9.79}, "sites": [["Pu", "2c", 0.25, 0.25, 0.2537], ["Pt", "2a", 0.75, 0.25, 0], ["Pt", "2c", 0.25, 0.25, 0.6212], ["Si", "2b", 0.75, 0.25, 0.5], ["Si", "2c", 0.25, 0.25, 0.8664]], "relaxed_in": "r²SCAN", "starting_structure": "a calculated one from the Materials Project"}, "ground_state": {"method": "r²SCAN", "program": "dft", "energy_above_hull_meV_per_atom": 0, "magnetic_order": "antiferromagnetic"}, "notes_on_the_results": {"notes": ["The plasma frequency is 3.06 eV in the ab plane and 1.53 along c, with a root mean square of 2.65. On their own k-mesh, these sums have 0.81 states per eV and atom at the Fermi level.", "The resistivity times λ is 15.7 × 10⁻¹⁶ Ω m² in the ab plane and 42.9 along c, with a harmonic mean of 19.9.", "The remaining notes are on the crystal's structure and ground state.", "In its magnetic order, a distortion shifts atoms by up to 0.03 Å, which is averaged out in the structure that is given."]}, "run_times": {"this_property": ["r²SCAN single point with band energies, 21 runs (20 atoms, 288 k-points, spin-polarised): from 3.0 min (bands at 65 k-points) to 5.7 min (bands at 287 k-points) on 16 vCPUs (AMD EPYC), summing to 94 min.", "BoltzTraP2, band interpolation and Boltzmann transport, 4 runs (20 atoms, 32 bands): from 5 s (65 irreducible k-points) to 13 s (1,150 irreducible k-points) on 4 vCPUs (AMD EPYC), summing to 31 s.", "BoltzTraP2, band interpolation and Boltzmann transport (20 atoms, 32 bands, 3,312 irreducible k-points): 41 s on 32 vCPUs (AMD EPYC).", "Together these used 26 vCPU-hours."]}}